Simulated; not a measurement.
{"conductor": "Rh (fcc)", "space_group": "Fm-3m (225)", "shape": "a free-standing wire along [110]", "atoms_in_the_bare_cut's_repeat": "Rh6", "nominal_diameter_nm_at_r²SCAN's_lattice": 0.63, "series": ["The wires of Rh (fcc) along [110]"], "about": "The ballistic conductance counts the channels that are open along the current, with the atoms at rest. It's the most that this perfect periodic structure could pass, with ideal contacts, and isn't a resistivity: a real line conducts far less once it's longer than a mean free path, and roughness can scatter its surface's states most.", "method": "Plane-wave PAW DFT in VASP, in r²SCAN, PBEsol and RPBE, at 450 eV, with the datasets Rh_pv, about 11 Å of vacuum and no dipole correction. The structure is r²SCAN's, and in PBEsol and RPBE it's scaled evenly to that method's own bulk volume, without being relaxed again. The self-consistent run, which gives the work function, has a Gaussian smearing of 0.06 eV, and k-points that span 60 Å or more. In its fixed potential we took the bands and their slopes at 93 k-points in r²SCAN, on a mesh that is 4 times as fine near the Fermi level. Our own script then continued each level linearly across its cell of that mesh, found the chemical potential at 300 K, and averaged the number of open channels over the electrons' energies. The bulk's values are calculated likewise, along the same direction. The nominal diameter and cross-section are those of a cylinder that holds the conductor's atoms at the bulk's mean volume for an atom. The excess energy is at 0 K, over as much of the bulk crystal as its atoms make. 1 fΩ m² is 10⁻¹⁵ Ω m², and one quantum is 77.5 µS.", "structure_found_by": "Of the round cuts of about this diameter through the crystal, we took the one that breaks the fewest bonds for its girth, by a count of bonds and not by DFT. It keeps r²SCAN's bulk lattice along its axis, in the shortest repeat. PBEsol relaxed all its atoms, both as cut and from a shaken start with no symmetry. The shaken one ended no lower, to within 4 meV, so r²SCAN then relaxed the other. Longer repeats and other packings weren't searched, so it needn't be the lowest form, and a real wire might reconstruct or break up. r²SCAN's relaxation has 0.1 eV of smearing, and k-points that span 40 Å or more. With those it also tried a start with parallel moments and one with mixed signs. The cell is 0.256 eV lower with moments, so it was relaxed again with them, and the other methods start from those. Each method's final run also started from larger moments, whose state is taken, with no further relaxation, if it's over 3 meV lower. r²SCAN was also searched again with its final run's settings, from parallel and mixed moments, and the lowest settled state is taken if it's over 3 meV lower, in that method alone and with no further relaxation. Another magnetic order may be lower still.", "tests": "Our sums gave free electrons' exact conductance within 1% in one, two and three dimensions, but they can miscount at a node or a small gap, usually upwards, unless the mesh there is very fine. Several metals' bulk conductances are within about 1% of those that a second code, our DFT code, gave by another method, and CoSi's and CuAl2's within 3%. A finer mesh moved most tested bulks' by at most about 1%. In six wires, of Cu, Ru, Mo, NiAl, CoSi and NbAs, a cutoff of 600 eV, 5 Å more vacuum or denser k-points in the self-consistent run moved r²SCAN's conductance by at most 1.3%, its excess energy by 0.2% and its work function by 0.09 eV (2%). Two other settings matter more. ", "lab_check": "The conductance hasn't been checked against measurements. The work functions missed our check, on 24 clean faces of ten elements, in films of 1.5 nm or more, against Derry, Kern and Worth's recommended values (as arXiv:1902.07811 quotes them). On average r²SCAN's were 0.28 eV (5.9%) off, PBEsol's 0.20 eV (4.2%) and RPBE's 0.41 eV (8.7%), mostly too low, where our mark was 5%. Their changes between faces were 38 to 43% off, against a mark of 35%, though about 89% had the right sign.", "doubts": ["Some of these results are doubtful; see the notes after them."], "results": {"r²SCAN": {"ballistic_conductance_along": {"[110]": {"in_quanta_of_2e2_over_h": 5.11, "per_area_of_the_cross_section_per_fOhm_m2": 1.29, "the_bulk's_per_fOhm_m2": 2.31, "over_the_bulk's": 0.557, "quanta_with_the_chemical_potential_shifted_by_eV": {"-0.2": 7.04, "-0.1": 5.96, "+0.1": 5.44, "+0.2": 5.12}, "percent_in_the_up_spin": 50, "conductivity_over_the_bulk's_if_all_states_had_one_lifetime": 0.434}}, "density_of_states_at_the_chemical_potential_per_eV_and_atom_of_the_conductor": 0.785, "the_bulk's_density_of_states": 1.23, "work_function_eV": 4.56, "excess_energy_eV_per_atom": 1.418, "excess_energy_per_nominal_surface_J_m2": 2.58, "moments_in_the_atoms'_spheres_muB": {"least": -1.07, "most": 1.07, "sum": 0.0}}, "PBEsol": {"lengths_scaled_by": 0.9935, "ballistic_conductance_along": {"[110]": {"in_quanta_of_2e2_over_h": 6.99, "per_area_of_the_cross_section_per_fOhm_m2": 1.79, "the_bulk's_per_fOhm_m2": 2.33, "over_the_bulk's": 0.768, "quanta_with_the_chemical_potential_shifted_by_eV": {"-0.2": 8.0, "-0.1": 8.01, "+0.1": 6.06, "+0.2": 5.85}, "percent_in_the_up_spin": 50, "conductivity_over_the_bulk's_if_all_states_had_one_lifetime": 0.333}}, "density_of_states_at_the_chemical_potential_per_eV_and_atom_of_the_conductor": 2.44, "the_bulk's_density_of_states": 1.24, "work_function_eV": 4.83, "excess_energy_eV_per_atom": 1.561, "excess_energy_per_nominal_surface_J_m2": 2.88, "moments_in_the_atoms'_spheres_muB": {"least": -0.35, "most": 0.35, "sum": 0.0}}, "RPBE": {"lengths_scaled_by": 1.0128, "ballistic_conductance_along": {"[110]": {"in_quanta_of_2e2_over_h": 5.68, "per_area_of_the_cross_section_per_fOhm_m2": 1.4, "the_bulk's_per_fOhm_m2": 2.26, "over_the_bulk's": 0.619, "quanta_with_the_chemical_potential_shifted_by_eV": {"-0.2": 7.77, "-0.1": 6.82, "+0.1": 6.09, "+0.2": 5.94}, "percent_in_the_up_spin": 50, "conductivity_over_the_bulk's_if_all_states_had_one_lifetime": 0.331}}, "density_of_states_at_the_chemical_potential_per_eV_and_atom_of_the_conductor": 2.26, "the_bulk's_density_of_states": 1.38, "work_function_eV": 4.49, "excess_energy_eV_per_atom": 1.19, "excess_energy_per_nominal_surface_J_m2": 2.11, "moments_in_the_atoms'_spheres_muB": {"least": -0.62, "most": 0.62, "sum": 0.0}}, "PBEsol+SOC": {"no_result": "It's magnetic in PBEsol, and we added spin–orbit coupling only where there are no moments."}}, "agreement_on_the_conductance_per_area": {"[110]": {"range_across_methods_as_percent_of_their_mean": 33, "it_is": "below the bulk's in every method"}}, "inside_the_wire": {"about": "In r²SCAN. The shares of the conductance along [110] weigh each state by its projections on the atoms' spheres, which favour d orbitals.", "a_bond_joins_atoms_of_the_ideal_cut_within_A": 3.23, "percent_of_the_bulk's_bonds_lost": 39, "mean_change_in_a_bond's_length_percent": -2.6, "widest_distance_across_between_nuclei_A": 5.5, "percent_of_atoms_that_lost_a_bond": 100, "percent_of_the_conductance_on_those": 100}, "structure_in_r²SCAN": {"repeat_A": [[2.6902, 0.0, 0.0]], "currents'_directions": {"[110]": [1.0, 0.0, 0.0]}, "atoms_A": [["Rh", 0.0, 3.851, 6.201], ["Rh", 1.345, 4.599, 8.435], ["Rh", 0.0, 2.395, 8.365], ["Rh", 1.345, 1.678, 6.286], ["Rh", 1.345, 6.055, 6.271], ["Rh", 0.0, 6.772, 8.35]], "their_moments_muB": [-0.4, 0.4, -1.05, -0.89, 1.05, 0.89]}, "notes_on_the_results": {"doubts": ["It has moments in r²SCAN, unlike the bulk in these runs. r²SCAN tends to overestimate a metal's moments, so they may be too large or spurious.", "The methods differ by over half on the largest moment, which is part of their spread.", "In r²SCAN a start from larger moments didn't settle or gave no result."]}, "run_times": ["r²SCAN relaxation of a bulk crystal, in VASP, 2 runs (1 atoms): 15 to 30 s each on 16 vCPUs (AMD EPYC).", "r²SCAN bands of a bulk crystal, in VASP (1 atoms): 231 s on 16 vCPUs (Intel Xeon).", "PBEsol relaxation of a bulk crystal, in VASP, 2 runs (1 atoms): 5 to 12 s each on 16 vCPUs (AMD EPYC).", "PBEsol bands of a bulk crystal, in VASP (1 atoms): 99 s on 16 vCPUs (AMD EPYC).", "RPBE relaxation of a bulk crystal, in VASP, 2 runs (1 atoms): 14 to 16 s each on 16 vCPUs (AMD EPYC).", "RPBE bands of a bulk crystal, in VASP (1 atoms): 103 s on 16 vCPUs (AMD EPYC).", "PBEsol bands with spin–orbit coupling of a bulk crystal, in VASP (1 atoms): 323 s on 16 vCPUs (AMD EPYC).", "PBEsol relaxation of a wire, in VASP, 2 runs (6 atoms): 73 to 101 s each on 16 vCPUs (AMD EPYC).", "r²SCAN relaxation of a wire, in VASP, 2 runs (6 atoms): 241 to 255 s each on 16 vCPUs (AMD EPYC).", "r²SCAN single point of a wire, in VASP, 5 runs (6 atoms): 176 to 1,567 s each on 16 vCPUs (AMD EPYC, Intel Xeon).", "r²SCAN bands of a wire, in VASP (6 atoms): 1,412 s on 16 vCPUs (Intel Xeon).", "r²SCAN single point of a bulk crystal, in VASP (1 atoms): 83 s on 16 vCPUs (AMD EPYC).", "PBEsol bands of a wire, in VASP (6 atoms): 517 s on 16 vCPUs (Intel Xeon).", "PBEsol single point of a wire, in VASP (6 atoms): 130 s on 16 vCPUs (AMD EPYC).", "PBEsol single point of a bulk crystal, in VASP (1 atoms): 50 s on 16 vCPUs (Intel Xeon).", "RPBE bands of a wire, in VASP (6 atoms): 538 s on 16 vCPUs (Intel Xeon).", "RPBE single point of a wire, in VASP (6 atoms): 88 s on 16 vCPUs (AMD EPYC).", "RPBE single point of a bulk crystal, in VASP (1 atoms): 14 s on 16 vCPUs (AMD EPYC)."]}